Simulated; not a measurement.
{"step": "ScI3* + Al* → ScI2* + AlI*", "covered_by": "Al*, 19 in the cell, or 16.4 a nm²", "face": "Al₃Sc(111)", "about": "Part of a network of reactions for the thermal atomic layer deposition of Al3Sc on itself. The slab was cut from the crystal at rev-vdW-DF2's lattice (a = 4.094 Å), and is 7.3 Å thick, with its lowest 50% of atoms held and Al and Sc outermost. In rev-vdW-DF2 it had the lowest surface energy of 9 endings of 5 low-index faces that aren't polar, each in its smallest cell, at chemical potentials midway between those of the film's equilibria with its two neighbouring solids. In rev-vdW-DF2's tests of this slab with Cl, CO and an adatom, a finer k-mesh than the energies' moved an energy of adsorption by up to 0.03 eV (2.3%), a wider cell (where the site was the same) by 0.04 eV (2.8%), and more held layers by 0.11 eV (7.6%), where the percentages are of those energies' mean size.", "method": "Plane-wave PAW DFT in our DFT code. rev-vdW-DF2 made the structures and vibrations, from starts that learned potentials proposed, and r²SCAN+rVV10, optB88-vdW and RPBE are single points on those structures. optB88-vdW is close kin to rev-vdW-DF2, so their agreement shows little. RPBE has no dispersion, so it binds large fragments too weakly, to the slab and to each other. A star marks what is adsorbed. Energies are electronic, with no zero-point energy unless they say so. PET-MAD ran with D3 dispersion. The slab is Al48Sc16, with its lowest 32 atoms held, in a cell of 1.16 nm² by 27.5 Å, with a dipole correction. Its k-mesh is 2×2 shifted for structures and 3×3 shifted for energies, which are extrapolated from a Gaussian smearing of 0.2 eV. Each energy had a search for lower electronic states. rev-vdW-DF2's also tested for a magnet, and the other methods have spin only where it found one. In a bond or a structure the slab's atoms are marked (s) and the layer's (l), and z is from the slab's highest atom under the layer alone. Atoms count as bonded within 1.22 times the sum of their covalent radii plus 0.1 Å, and hollows of different stacking aren't told apart. Wavenumbers are with the slab held still, so by the reduced mass the stretch of a bond to one of its atoms is too low, by up to about half where that atom is much the lighter. The layer is held still too, so the stretch of a heavy atom's bond to one of its light atoms can be several times too low. The layer serves as the surface. Its atoms stay near their places in the lowest arrangement found in which all touch the slab, and none of the slab's moves by over about 1.8 Å. Each energy is taken against that layer alone. Whatever the equation names is added to the whole layer. Whether such a layer would form, or last at a process's temperature, isn't tested here. Each reactant and product is at its lowest found, in a cell of its own with the whole layer.", "the_layer_alone_in_rev-vdW-DF2": {"copies_by_their_bonds": {"Al to 2 Al and 1 Sc": 5, "Al to 1 Al": 5, "Al to 1 Al and 1 Sc": 4, "Al to 1 Sc": 2, "Al to 3 Al": 2, "Al to 2 Al": 1}, "contacts_of_bonding_length_between_copies": {"Al–Al": 57}}, "search": "The learned potential PET-MAD began 18 scans and 40 guesses with the bonds half made, and refined the lowest. DFT tried 3 of its lowest paths, and a lower one may exist. Moves between sites are taken to be faster than the step.", "known_errors": ["Against 15 barriers of small molecules on Ru, Rh, Ir and NiAl, derived from measurements (three are those of functionals that match molecular beams, one of them RPBE), the mean absolute error was 0.41 eV (46% of the mean size) in rev-vdW-DF2, 0.50 (55%) in r²SCAN+rVV10, 0.35 (39%) in optB88-vdW and 0.16 (18%) in RPBE. On average rev-vdW-DF2 put the 7 from the gas 0.56 eV (77%) too low, the 5 splittings on the surface 0.29 eV (31%) too low and the 3 recombinations 0.28 eV (22%) too high. In rev-vdW-DF2, 29 differences between them of over 0.2 eV (0.87 on average) were 58% off, and 86% had the right sign. So rev-vdW-DF2 missed our pass mark (0.2 eV and 25%, with differences under 50% off and 85% right in sign). RPBE met it. Trends between faces are barely tested. No measured case had a halogen, a precursor or a large ligand, or was on Mo or a silicide.", "In all 26 whole reactions that were checked against tabulated enthalpies (of metal halides, carbonyls and RuO₄), all four methods put the way from the gaseous precursor to the film too far uphill, by a mean 1.6 to 1.9 eV a molecule (47% to 57% of the mean size). Their spread doesn't show this error, and how it's shared among the steps is unknown.", "That check is of clean faces. Among spectators only two values were checked, water's binding among O on Ru and CO's barrier to burning among O on Rh (with 0.44 of a layer, against the measured 0.5), and the mean absolute error was 0.18 eV (20% of the mean size) in rev-vdW-DF2, 0.33 (37%) in r²SCAN+rVV10, 0.18 (21%) in optB88-vdW and 0.27 (30%) in RPBE. These are too few for a pass.", "A lower arrangement may exist. A fragment that is no step's reactant has seldom had such a start.", "Of 161 random states and tops on covered faces, a search twice as long from another seed found one lower by over 0.1 eV for 29 (18%), by 1.12 eV at most, and only a higher one for 25. It found one for 1 of the 2 that had none.", "In 14 random cases with no spin in the narrower cells, VASP's r²SCAN+rVV10 gave the saddles' heights over their two ends within 0.008 eV of this program's on average (1.0% of their mean size), and 0.04 eV at worst."], "outcome": "The top is a saddle that was converged on DFT's forces, with a negative curvature along its mode. DFT relaxations from its two sides gave the structures before and after it. Those could stop at 0.05 eV/Å, so either may be a shelf and no true minimum.", "top_above_the_reactants_eV": {"covered": {"r²SCAN+rVV10": 0.54, "RPBE": 0.63}, "clean": {"rev-vdW-DF2": 0.92, "r²SCAN+rVV10": 0.88, "optB88-vdW": 0.95, "RPBE": 0.64}}, "rise_of_the_top_from_the_clean_face_eV": {"r²SCAN+rVV10": 0.73, "optB88-vdW": 0.04, "RPBE": 0.33, "signs": "agree"}, "rates": {"about": "By transition-state theory, at kT/h over the highest in free energy of the top and the two sides, with no tunnelling, diffusion or count of equivalent paths. Where two fragments meet, a constant is per site, and is to be multiplied by both coverages. The adsorbate's atoms vibrate harmonically on a rigid slab, with imaginary modes and those under 50 cm⁻¹ raised to that, which understates the entropy of what is loosely bound. They leave out the layer's own vibrations and the entropy of its arrangements. The products apart have no energy here, so no rise to them is counted.", "°C": [200, 300, 400], "forward": {"rev-vdW-DF2_zero_point_change_to_the_top_eV": 0.0, "rev-vdW-DF2_prefactor_over_the_top_at_300_°C_per_s": "2.3e+12", "log10_rate_constant_per_s": {"rev-vdW-DF2": [8.2, 9.0, 9.5], "r²SCAN+rVV10": [6.6, 7.6, 8.3], "optB88-vdW": [8.2, 9.0, 9.5], "RPBE": [5.6, 6.8, 7.6], "range": [2.6, 2.2, 1.9], "range_without_RPBE": [1.6, 1.4, 1.2]}}}, "in_rev-vdW-DF2": {"apart": {"ScI3*": "Sc to 7 Al; I to 1 Al (×3)", "Al*": "Al to 4 Al"}, "along_the_path": {"before": {"eV_against_the_top_on_the_structures_mesh": -0.58, "parting_Sc1–I4_Å": 2.95, "forming_I4–Al5_Å": 4.45, "bonded": "Sc to 5 Al; I to 1 Al (×3); Al to 6 Al"}, "top": {"eV_against_the_top_on_the_structures_mesh": 0.0, "parting_Sc1–I4_Å": 4.45, "forming_I4–Al5_Å": 3.22, "bonded": "Sc to 6 Al; I to 1 Al (×2); Al to 5 Al"}, "after": {"eV_against_the_top_on_the_structures_mesh": -0.25, "parting_Sc1–I4_Å": 5.31, "forming_I4–Al5_Å": 2.57, "bonded": "Sc to 6 Al; I to 1 Al (×2); Al to 5 Al"}}, "at_the_top": {"bonds_to_the_slab_Å": {"Sc1–Al(l)": [2.8, 3.0, 3.02, 3.05, 3.12, 3.29], "I2–Al(l)": [2.69], "I4–Al(l)": [2.65], "Al5–Al(l)": [2.69, 2.71, 2.72, 2.75, 2.77]}, "own_bonds_Å": {"Sc1–I2": 2.92, "Sc1–I3": 2.73, "I4–Al5": 3.22}, "bader_charge_e": -0.42, "bader_charges_e": {"Sc1": 1.39, "I2": -0.68, "I3": -0.6, "I4": -0.67, "Al5": 0.15}, "work_function_eV": {"the_layer_alone": 4.2, "with_it": 4.53}, "wavenumbers_cm-1": "36i 17 25 28 37 49 69 91 107 110 164 186 206 218 257", "structure_Å": "Sc1 0.00 0.00 4.43; I2 -0.57 2.34 6.08; I3 1.04 -2.18 5.70; I4 -4.12 -0.24 6.10; Al5 -6.31 0.74 3.96; Al(l) -1.76 0.93 2.19; Al(l) -1.38 -1.83 2.32; Al(l) 1.03 0.95 2.00; Al(l) -0.27 2.84 3.45; Al(l) 1.28 -1.80 2.32; Al(l) -8.84 1.76 3.95; Al(l) -3.45 -0.74 3.59; Al(l) -8.20 -0.15 2.15; Al(l) -6.78 2.85 2.26; Al(l) -4.46 1.36 2.10; Al(l) -5.73 -1.16 2.13"}}, "notes": ["The equation's Al* is a further atom on the whole layer, which is often bound more weakly than the layer's own, and its coverage isn't the layer's. Handing the same piece to the layer's own atoms is another step, the plain splitting."], "doubts": ["Some of these results are doubtful; see the notes after them."], "notes_on_the_results": {"doubts": ["ScI3* moves distant atoms of the slab or the layer by up to 0.58 Å, so its energy may include a change of the face itself.", "Al* moves distant atoms of the slab or the layer by up to 1.29 Å, so its energy may include a change of the face itself.", "In rev-vdW-DF2 2 of 4 starts of Al* didn't stay as they were. The lowest of those moved an atom of the surface by 1.8 Å, 0.05 eV below the given state, which may be short-lived.", "The top moves an atom of the slab or the layer by 1.46 Å, so it doesn't simply lie on the face as that was cut."]}, "run_times": ["a search for a fragment's layers with the learned potential PET-MAD (84 atoms): 1,716 s on 16 vCPUs (AMD EPYC).", "anneals by molecular dynamics, and relaxations with a learned potential, and not DFT (83 atoms): 96 s on one shared H100.", "relaxations with a learned potential, and not DFT (83 atoms): 1 s on one shared H100.", "rev-vdW-DF2 relaxation of a slab in our DFT code, 5 runs (83 atoms): 60 to 80 s each on 16 vCPUs (AMD EPYC).", "rev-vdW-DF2 single point on a slab in our DFT code, with a search for lower electronic states, 4 runs (83 to 88 atoms): 43 to 574 s each on 16 vCPUs (AMD EPYC, Intel Xeon).", "a search for a fragment's poses with the learned potential PET-MAD (87 atoms): 945 s on 16 vCPUs (Intel Xeon).", "a search for a step's saddles with the learned potential PET-MAD, 2 runs (88 atoms): 2,061 to 2,448 s each on 16 vCPUs (Intel Xeon).", "rev-vdW-DF2 search for a saddle and its ends in our DFT code, with the learned potential PET-MAD choosing the steps (88 atoms): 1,353 s on 16 vCPUs (Intel Xeon).", "r²SCAN+rVV10 single point on a slab in our DFT code, with a search for lower electronic states, 2 runs (83 to 88 atoms): 122 to 138 s each on 16 vCPUs (Intel Xeon).", "optB88-vdW single point on a slab in our DFT code, with a search for lower electronic states, 2 runs (83 to 88 atoms): 40 to 41 s each on 16 vCPUs (AMD EPYC).", "RPBE single point on a slab in our DFT code, with a search for lower electronic states, 2 runs (83 to 88 atoms): 32 to 43 s each on 16 vCPUs (AMD EPYC).", "rev-vdW-DF2 force constants of an adsorbate by finite differences in our DFT code (88 atoms): 831 s on 16 vCPUs (Intel Xeon)."]}